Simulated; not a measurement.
{"formula": "Mn3Fe4V6O24", "space_group": "P-1", "property": "orbital make-up of the electronic states", "method": {"name": "r²SCAN+U (U = 1.7 eV on Mn, 2.5 eV on Fe and 1 eV on V), with Löwdin's projections of the states", "program": "our DFT code", "known_error": "In our tests on eleven compounds of Cr to Ni, VASP's U, which acts on other orbitals than our DFT code's, gave the d states 1 to 9 points more of the valence edge, in one made the lowest empty state another band's, and moved the d states' centre up by up to 0.4 eV and the anion's p down by up to 0.6 in the five where those were compared, while another choice of orbitals often changes a share by 10 to 60% of itself."}, "notes": ["Our DFT code projects the states on free atoms' orbitals, made orthogonal by Löwdin's method, and our own script averages over energy, so counts and shares are approximate.", "A shell's centre is the mean energy of the middle 80% of its filled states, over all its element's atoms, and its marks are the means around their 10% and 90% points. Its count includes its share of the bonds, so a formally empty shell has one too.", "What a shell has below the lowest energy that is counted, as in the 2s bands of N, O and F, is left out, so its count can be short.", "Energies are from the valence-band top, and states are counted down to −12 eV. A shell may have gaps between its marks, so its centre is a mean and needn't be a level. Weight in a distant band can pull a mark far out, and the centre too.", "The U lowers the filled states of the shell that it acts on and raises the empty ones, so these figures depend on its size.", "The shares of the highest filled and the lowest empty state are means over any states that are degenerate with them. Those within 0.3 eV can differ, since a flatter band nearby can outweigh that state.", "The rest of the states lies in shells that aren't named, such as most elements' outer s, or in no orbital, as between the atoms. Most metals' empty p shells aren't projected on, so their neighbours' counts and shares take in part of that weight.", "The remaining notes are on the crystal's structure and ground state.", "In our tests on oxides, the gap in r²SCAN with a U missed measured ones by 0.5 eV on average, and was about as often too wide as too narrow.", "r²SCAN+U can choose the wrong magnetic order, or give one to a crystal that really has none."], "structure": {"cell": {"a": 6.695, "b": 8.166, "c": 9.799, "alpha": 105.54, "beta": 106.14, "gamma": 102.47}, "sites": [["Mn", "1a", 0, 0, 0], ["Mn", "2i", 0.2856, 0.8049, 0.2942], ["Fe", "2i", 0.0461, 0.7102, 0.519], ["Fe", "2i", 0.3793, 0.455, 0.1083], ["V", "2i", 0.1026, 0.592, 0.8332], ["V", "2i", 0.2206, 0.1558, 0.7708], ["V", "2i", 0.3966, 0.2337, 0.3694], ["O", "2i", 0.0119, 0.2116, 0.6606], ["O", "2i", 0.0699, 0.5509, 0.6428], ["O", "2i", 0.1303, 0.5319, 0.1523], ["O", "2i", 0.13, 0.8023, 0.9161], ["O", "2i", 0.1824, 0.9395, 0.6906], ["O", "2i", 0.2168, 0.2038, 0.9558], ["O", "2i", 0.2366, 0.2873, 0.4684], ["O", "2i", 0.2559, 0.0246, 0.2342], ["O", "2i", 0.3317, 0.5356, 0.9226], ["O", "2i", 0.3561, 0.7624, 0.5043], ["O", "2i", 0.441, 0.3761, 0.2754], ["O", "2i", 0.4687, 0.2703, 0.7716]], "relaxed_in": "r²SCAN+U (U = 1.7 eV on Mn, 2.5 eV on Fe and 1 eV on V)", "starting_structure": "a calculated one from the Materials Project"}, "values": {"filled_shells": {"Mn 3d": {"electrons_per_atom": 5.1, "centre_eV": -2.55, "lower_mark_eV": -5.0, "upper_mark_eV": -0.6}, "Fe 3d": {"electrons_per_atom": 5.6, "centre_eV": -6.74, "lower_mark_eV": -7.7, "upper_mark_eV": -2.8}, "V 3d": {"electrons_per_atom": 2.9, "centre_eV": -4.38, "lower_mark_eV": -5.9, "upper_mark_eV": -2.4}, "O 2p": {"electrons_per_atom": 4.9, "centre_eV": -3.61, "lower_mark_eV": -5.7, "upper_mark_eV": -1.7}}, "shares_within_0.3_eV_of_the_valence_band_top_percent": {"Mn 3d": 48, "O 2p": 39, "V 3d": 7, "Fe 3d": 2, "the rest": 4}, "shares_within_0.3_eV_of_the_conduction_band_bottom_percent": {"Fe 3d": 74, "V 3d": 17, "O 2p": 7, "the rest": 2}, "shares_of_the_highest_filled_state_percent": {"Mn 3d": 47, "O 2p": 41, "V 3d": 6, "Fe 3d": 3, "the rest": 4}, "shares_of_the_lowest_empty_state_percent": {"Fe 3d": 68, "V 3d": 23, "O 2p": 6, "the rest": 2}}, "ground_state": {"method": "r²SCAN+U", "program": "our DFT code", "energy_above_hull_meV_per_atom": 0, "magnetic_order": "antiferromagnetic"}, "run_times": {"this_property": ["Our DFT code, r²SCAN+U single point with density of states (74 atoms, 36 k-points, 280-point k-mesh for the density of states, spin-polarised): 33 min on 16 vCPUs (AMD EPYC)."]}}